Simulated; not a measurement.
{"formula": "Mn3GaN", "space_group": "Pm-3m", "property": "optical response and colour of a metal", "method": {"name": "r²SCAN", "program": "dft", "known_error": "In our tests on 21 metals, its reflectance near 633 nm missed the measured one by 4 percentage points in the median, but by 19 to 28 in copper, TiN and AuAl₂, and in an earlier test by 38 in VN."}, "notes": ["The spectrum is that of independent particles, without local fields or spin–orbit coupling. The free electrons' damping isn't calculated, but taken as 0.1 eV. The transitions between bands are smeared by 0.1 eV, and their lifetimes, which would smooth peaks and dips, are left out.", "A reflectance is a flat surface's at normal incidence, and the colour is that of its mirror reflection in daylight. They and ε are means over polarisations. The film is free-standing and has that mean ε, and the sunlight is AM1.5G. The sphere is far smaller than the wavelength, and a value for a range is a mean over photon energy.", "These are the figures of the magnetic order that is given, and can change much with that order. The plasma energy and colour can be far off if the moments are false. Its magnetic order, with its orbitals, has less symmetry than the structure, and so adds to any difference between polarisations. Domains, or warmth, would average that part out.", "The lowest plasmon is taken as the first energy at which ε₁ rises through zero with an ε₂ under 2, or under 5 if that zero is sharp. The strongest peak of energy loss can lie far higher. Over 8 eV ε₁ often grazes zero, so the plasmon can be many eV wide, and another zero could have counted. Its energy hasn't been tested against measurement.", "The remaining notes are on the crystal's structure and ground state.", "r²SCAN can give a metal moments that are too large, or that the real one lacks, and can choose the wrong order.", "r²SCAN's large moments on Mn made several metals' volumes over 5% too large in our tests."], "caution": "The crystal's structure or ground state is in some doubt; see the notes after the results.", "values": {"unscreened_plasma_energy_of_free_electrons_eV": 4.51, "lowest_plasmon_eV": 15.14, "interband_onset_eV": null, "reflectance_percent": {"450 nm": 44, "550 nm": 43, "633 nm": 47, "650 nm": 47}, "permittivity_at_633_nm": {"ε1": 1.5, "ε2": 14}, "interband_ε2": {"0.5 eV": 49, "0.75 eV": 18, "1 eV": 16, "1.25 eV": 18, "1.5 eV": 16, "2 eV": 14, "3 eV": 13, "5 eV": 7.5}, "colour_CIELAB": {"L*": 72, "a*": 2, "b*": 0, "C*": 2}, "sunlight_absorbed_by_an_opaque_piece_percent": 47, "daylight_through_a_10_nm_film_percent": 32, "width_of_hyperbolic_range_eV": null, "absorption_of_a_small_sphere_in_water_um2_per_um3": {"400 to 700 nm": 16, "700 to 1350 nm": 7.8}, "mean_interband_ε2_from_800_to_2500_nm": 20}, "structure": {"cell": {"a": 3.993}, "sites": [["Mn", "3c", 0, 0.5, 0.5], ["Ga", "1a", 0, 0, 0], ["N", "1b", 0.5, 0.5, 0.5]], "relaxed_in": "r²SCAN", "starting_structure": "a measured one from the Crystallography Open Database"}, "ground_state": {"method": "r²SCAN", "program": "dft", "energy_above_hull_meV_per_atom": 0, "magnetic_order": "ferrimagnetic"}, "notes_on_the_results": {"notes": ["The free electrons' plasma energy is 4.51 eV (4.7 along c, 4.4 along b and 4.4 along a). The mean ε₁ first rises through zero at 1.52 eV, but with an ε₂ of 17 that is too damped to count as a plasmon. The lowest zero that is sharp, or has little loss, is the plasmon at 15.14 eV.", "The mean ε₂ of the transitions between bands is already over 1 at 0.3 eV, the lowest energy that is looked at, so no onset is given. A clear window, in which it stays under 1 just above the plasmon, is looked for only where the plasmon lies under 5 eV.", "At 633 nm, by axis, ε is −0.72 + 13i along c, 2.6 + 15i along b and 2.6 + 15i along a.", "The absorption of a small sphere of it in water has no strong, clear peak between 0.5 and 5 eV, but rises to 58 μm² per μm³ by 5 eV. The sphere's plasmon needs ε₁ near −3.5 and a small ε₂.", "From 1.13 eV to 2.13 eV, ε₁ is negative for one polarisation and positive for another, and that is the widest of several such stretches. But to count as hyperbolic it has to be larger in size than ε₂ in both, and no such range is 0.05 eV wide. Within that stretch it comes nearest at 1.66 eV, where ε is −2.7 + 14i along c and 3.1 + 17i along b.", "The order of its spins splits polarisations that the structure makes alike, so its contrast between polarisations and any hyperbolic range may owe something to that order, and aren't given as values.", "The remaining notes are on the crystal's structure and ground state.", "Its volume ends 8% larger than in the measured structure from which it began, which is beyond the usual error.", "A non-collinear magnetic order, of which none was calculated, is likely to be lower."]}, "run_times": {"this_property": ["r²SCAN single point with independent-particle optics (5 atoms, 1,372 k-points, 36 empty bands, spin-polarised): 10 min on 4 vCPUs (Intel Xeon)."]}}